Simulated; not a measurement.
{"formula": "Ca3Ni4Ge4", "space_group": "Immm", "property": "plasma frequency and Fermi velocity", "method": {"name": "r²SCAN", "program": "The DFT code and BoltzTraP2 26.3.1", "known_error": "In our tests on 28 metals, its plasma frequencies missed the measured ones by 13% in the median and were mostly too high, most of all in the magnets Fe and FeSn, at 1.7 and 2.6 times the measured."}, "notes": ["BoltzTraP2 interpolated the bands from 1235 irreducible k-points. The sums over the Fermi surface are at 300 K, without spin–orbit coupling. The plasma frequency is Drude's, unscreened. All electrons are taken to have one mean free path λ, which isn't calculated. Correlations that make electrons heavier are left out."], "structure": {"cell": {"a": 4.065, "b": 4.155, "c": 23.51}, "sites": [["Ca", "2a", 0, 0, 0], ["Ca", "4j", 0.5, 0, 0.1482], ["Ni", "4i", 0, 0, 0.2484], ["Ni", "4j", 0.5, 0, 0.3996], ["Ge", "4i", 0, 0, 0.4473], ["Ge", "4j", 0.5, 0, 0.3002]], "relaxed_in": "r²SCAN", "starting_structure": "a guess, made by putting other elements into a known structure and scaling its cell"}, "values": {"plasma_frequency_eV": 3.91, "rms_fermi_velocity_1e5_m_per_s": 4.41, "resistivity_times_mean_free_path_1e-16_ohm_m2": 15.1, "lowest_plasma_frequency_eV": 2.51, "highest_plasma_frequency_eV": 4.78, "resistivity_times_mean_free_path_along_best_axis_1e-16_ohm_m2": 10.4, "resistivity_times_mean_free_path_along_worst_axis_1e-16_ohm_m2": 40.8}, "ground_state": {"method": "r²SCAN", "program": "dft", "energy_above_hull_meV_per_atom": 27, "magnetic_order": "none"}, "notes_on_the_results": {"notes": ["The plasma frequency is 4.78 eV along a, 4.07 along b and 2.51 along c, with a root mean square of 3.91. On their own k-mesh, these sums have 0.54 states per eV and atom at the Fermi level.", "The resistivity times λ is 10.4 × 10⁻¹⁶ Ω m² along a, 12.8 along b and 40.8 along c, with a harmonic mean of 15.1.", "The remaining notes are on the crystal's structure and ground state.", "The crystal lies 27 meV per atom above another structure of this formula, one from Alexandria in space group I-43m."]}, "run_times": {"this_property": ["r²SCAN single point with band energies, 7 runs (11 atoms, 240 k-points): from 13 s (bands at 86 k-points) to 57 s (bands at 1,235 k-points) on 16 vCPUs (Intel Xeon), summing to 3.6 min.", "BoltzTraP2, band interpolation and Boltzmann transport, 4 runs (11 atoms, 9 bands): from 3 s (86 irreducible k-points) to 10 s (1,235 irreducible k-points) on 4 vCPUs (AMD EPYC), summing to 21 s.", "Together these used 60 vCPU-minutes."]}}